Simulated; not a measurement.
{"formula": "Ba2CrO4", "space_group": "P2_1/c", "property": "band gap and magnetic moments under pressure", "method": {"name": "r²SCAN+U (U = 1 eV on Cr), from cells of slightly less and more volume with the shape and atoms relaxed, at 0 K", "program": "dft", "known_error": "In our tests of r²SCAN on nine mostly stiff crystals without moments, the gap's dE/d ln V was on average 1.0 eV from the measured one and its dE/dP 7 meV per GPa, though a soft crystal's error per GPa can be many times that, and those tests say nothing of a magnet's slopes."}, "notes": ["The remaining notes are on the crystal's structure and ground state.", "In our tests on oxides, the gap in r²SCAN with a U missed measured ones by 0.5 eV on average, and was about as often too wide as too narrow.", "r²SCAN+U can choose the wrong magnetic order, or give one to a crystal that really has none."], "caution": "The crystal's structure or ground state is in some doubt; see the notes after the results.", "structure": {"cell": {"a": 5.973, "b": 7.636, "c": 11.802, "beta": 117.62}, "sites": [["Ba", "4e", 0.0358, -0.0024, 0.3036], ["Ba", "4e", 0.3156, 0.6533, 0.5742], ["Cr", "4e", 0.3367, 0.2184, 0.5803], ["O", "4e", 0.1476, 0.178, 0.1403], ["O", "4e", 0.2199, 0.1848, 0.9246], ["O", "4e", 0.2993, 0.5089, 0.0758], ["O", "4e", 0.3451, 0.7169, 0.3346]], "relaxed_in": "r²SCAN+U (U = 1 eV on Cr)", "starting_structure": "a guess, made by putting other elements into another crystal's structure, and relaxing or resizing it with learned potentials"}, "values": {"gap_slope_with_pressure_meV_per_GPa": -31.0, "gap_slope_with_log_volume_eV": 1.93, "least_direct_gap_slope_with_log_volume_eV": 1.67, "log_moment_slope_with_log_volume": 0.07, "hydrostatic_bulk_modulus_GPa": 62.2}, "ground_state": {"method": "r²SCAN+U", "program": "dft", "energy_above_hull_meV_per_atom": 0, "band_gap_eV": 1.97, "magnetic_order": "antiferromagnetic", "kind_of_order_is_decided_in_this_method": false}, "notes_on_the_results": {"notes": ["With 2% less and more volume (steps of 0.02 in ln V), and the shape and atoms relaxed, in the same magnetic order, the pressure changes by +1.24 and −1.25 GPa, which is a bulk modulus of 62.2 GPa. Each 1% of volume changes a by 0.56%, b by 0.17% and c by 0.12%, and the angles too.", "The r²SCAN+U gap changes by −41 meV when squeezed and by +36 meV when stretched, so dE/d ln V is 1.93 eV and dE/dP is −31.0 meV per GPa.", "The least direct gap changes by −35 meV when squeezed and by +32 meV when stretched, so its dE/d ln V is 1.67 eV and its dE/dP is −26.9 meV per GPa.", "The integral of the spin density's size, which is 0.31 μB per atom, changes by −0.14% when squeezed and by +0.15% when stretched, so d ln m/d ln V is 0.07.", "The remaining notes are on the crystal's structure and ground state.", "The magnetic order is undecided, since the lowest states are too close to rank with confidence.", "The gap depends on the order: in r²SCAN+U and on the same k-points, another state, with a net moment of 1.0 μB per formula unit, has a gap that is 0.12 eV narrower."]}, "run_times": {"this_property": ["r²SCAN+U relaxation in a fixed cell, 9 runs (28 atoms, 90 k-points, spin-polarised): from 2.9 min (4 steps) to 4.3 min (5 steps) on 16 vCPUs (Intel Xeon), summing to 33 min.", "r²SCAN+U single point with band energies, 3 runs (28 atoms, 90 k-points, bands at 29 k-points, spin-polarised): 46 s to 2.5 min each on 16 vCPUs (Intel Xeon), summing to 4.9 min.", "Together these used 10 vCPU-hours."]}}